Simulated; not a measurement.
{"formula": "ScAu4Zn2Al", "space_group": "R-3m", "property": "optical response and colour of a metal", "method": {"name": "r²SCAN", "program": "dft", "known_error": "In our tests on 21 metals, its reflectance near 633 nm missed the measured one by 4 percentage points in the median, but by 19 to 28 in copper, TiN and AuAl₂, and in an earlier test by 38 in VN."}, "notes": ["The spectrum is that of independent particles, without local fields or spin–orbit coupling. The free electrons' damping isn't calculated, but taken as 0.1 eV. The transitions between bands are smeared by 0.1 eV, and their lifetimes, which would smooth peaks and dips, are left out.", "A reflectance is a flat surface's at normal incidence, and the colour is that of its mirror reflection in daylight. They and ε are means over polarisations. The film is free-standing and has that mean ε, and the sunlight is AM1.5G. The sphere is far smaller than the wavelength, and a value for a range is a mean over photon energy.", "r²SCAN puts the filled d bands of Au too high, so any transitions from them begin too low, in a true metal by some tenths of an eV.", "The lowest plasmon is taken as the first energy at which ε₁ rises through zero with an ε₂ under 2, or under 5 if that zero is sharp. The strongest peak of energy loss can lie far higher. Over 8 eV ε₁ often grazes zero, so the plasmon can be many eV wide, and another zero could have counted. Its energy hasn't been tested against measurement."], "values": {"unscreened_plasma_energy_of_free_electrons_eV": 6.55, "least_unscreened_plasma_energy_over_polarisations_eV": 6.41, "polarisation_of_plasmon_and_onset": "none, as they are those of the mean ε", "lowest_plasmon_eV": 11.83, "interband_onset_eV": null, "reflectance_percent": {"450 nm": 63, "550 nm": 66, "633 nm": 68, "650 nm": 69}, "permittivity_at_633_nm": {"ε1": -12, "ε2": 16}, "interband_ε2": {"0.5 eV": 94, "0.75 eV": 69, "1 eV": 39, "1.25 eV": 24, "1.5 eV": 20, "2 eV": 15, "3 eV": 11, "5 eV": 5.0}, "plasmonic_quality_−ε1/ε2_at_633_nm": 0.74, "colour_CIELAB": {"L*": 85, "a*": 0, "b*": 2, "C*": 2}, "sunlight_absorbed_by_an_opaque_piece_percent": 26, "daylight_through_a_10_nm_film_percent": 26, "width_of_hyperbolic_range_eV": 0.0, "absorption_of_a_small_sphere_in_water_um2_per_um3": {"400 to 700 nm": 17, "700 to 1350 nm": 3.1}, "mean_interband_ε2_from_800_to_2500_nm": 45}, "structure": {"cell": {"a": 4.48, "c": 23.123}, "sites": [["Sc", "3a", 0, 0, 0], ["Au", "6c", 0, 0, 0.1291], ["Au", "6c", 0, 0, 0.3869], ["Zn", "6c", 0, 0, 0.2553], ["Al", "3b", 0, 0, 0.5]], "relaxed_in": "r²SCAN", "starting_structure": "a calculated one from the Alexandria database"}, "ground_state": {"method": "r²SCAN", "program": "dft", "energy_above_hull_meV_per_atom": 74, "magnetic_order": "none"}, "notes_on_the_results": {"notes": ["The free electrons' plasma energy is 6.55 eV (6.4 across c and 6.8 along c). With the transitions between bands, the lowest plasmon lies at 11.83 eV, where the mean ε₁ rises through zero and ε₂, with the free electrons' part, is 1.6.", "The mean ε₂ of the transitions between bands is already over 1 at 0.3 eV, the lowest energy that is looked at, so no onset is given. A clear window, in which it stays under 1 just above the plasmon, is looked for only where the plasmon lies under 5 eV.", "At 633 nm, by axis, ε is −9.1 + 16i across c and −17 + 15i along c. Depending on the polarisation, it reflects 64% across c and 75% along c, a contrast of 12 points by the unrounded values.", "The absorption of a small sphere of it in water has no strong, clear peak between 0.5 and 5 eV, but rises to 94 μm² per μm³ by 5 eV. The sphere's plasmon needs ε₁ near −3.5 and a small ε₂."]}, "run_times": {"this_property": ["r²SCAN single point with independent-particle optics (8 atoms, 500 k-points, 105 bands, k·p interpolation between the k-points): 79 s on 4 vCPUs (AMD EPYC)."]}}